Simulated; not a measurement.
{"formula": "TiCu3Au4", "space_group": "Pmma", "property": "Mössbauer parameters", "of": {"nucleus": "197Au"}, "method": {"name": "r²SCAN", "program": "dft", "known_error": "Those of linear gold(I) were 11 to 38% too small, and those of square-planar gold(III) up to 1.9 mm/s off, most of all where the measured one is near zero."}, "notes": ["Spin–orbit coupling is left out, which can move the gradients at and beside Au. In our tests it moved some heavy elements' by next to nothing, and Bi's in Bi₂Se₃ by over half.", "The line was fitted to shifts from −1.47 to +2.45 mm/s, so one outside that range may be further off."], "values": {"sites": {"Au1": {"isomer_shift_mm_per_s": null, "quadrupole_splitting_mm_per_s": 0.72, "Vzz_1e21_V_per_m2": 6.77, "asymmetry": 0.16, "Vzz_axis": "at 36° to its shortest bond (to Cu)"}, "Au2": {"isomer_shift_mm_per_s": null, "quadrupole_splitting_mm_per_s": 0.63, "Vzz_1e21_V_per_m2": 5.8, "asymmetry": 0.41, "Vzz_axis": "along a"}}}, "structure": {"cell": {"a": 9.08, "b": 5.726, "c": 4.638}, "sites": [["Ti", "2a", 0, 0, 0], ["Cu", "2b", 0, 0.5, 0], ["Cu", "2e", 0.25, 0, 0.383], ["Cu", "2f", 0.25, 0.5, 0.389], ["Au", "4h", 0, 0.2545, 0.5], ["Au", "4k", 0.25, 0.2541, 0.8961]], "relaxed_in": "r²SCAN", "starting_structure": "a calculated one from the Alexandria database"}, "ground_state": {"method": "r²SCAN", "program": "dft", "energy_above_hull_meV_per_atom": 55, "magnetic_order": "none"}, "notes_on_the_results": {"notes": ["The parameters are for atoms at rest. Velocities are for the γ ray of 77.3 keV. The splitting has the sign of eQVzz, for the ground level's tabulated quadrupole moment Q of +547 mb (Stone, IAEA, INDC(NDS)-0833, 2021). A site's number counts its element's sites in the structure's order.", "At Au1 the isomer shift comes out as +2.97 mm/s.", "At Au2 the isomer shift comes out as +2.89 mm/s.", "By Löwdin's projections in the DFT code, Au1's d orbitals hold 9.68 electrons, and dxy + dx²−y² − (dxz + dyz)/2 − dz² is +0.04, with z along the axis of Vzz; Au2's d orbitals hold 9.68 electrons, and dxy + dx²−y² − (dxz + dyz)/2 − dz² is +0.06, with z along the axis of Vzz. These counts move charge from anions to cations, so they compare only between sites with like neighbours, and to about 0.03 electron. A positive imbalance makes Vzz more positive, but uneven p orbitals, which aren't counted, often outweigh it.", "The isomer shift is against a source in Pt, from the density at the nucleus by a straight line that is fitted to the measured shifts of 12 sites. It misses those by nearly a fifth of their range, so the shift isn't given as a value."]}, "run_times": {"this_property": ["r²SCAN single point with electric field gradients (16 atoms, 792 k-points): 2.3 min on 4 vCPUs (Intel Xeon).", "r²SCAN single point with electric field gradients on a coarser k-mesh as a check (16 atoms, 378 k-points): 2.2 min on 4 vCPUs (Intel Xeon).", "r²SCAN single point (16 atoms, 378 k-points): 35 s on 16 vCPUs (Intel Xeon).", "Together these used 27 vCPU-minutes."]}}